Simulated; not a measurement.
{"formula": "Ba2BiV3O11", "space_group": "P2_1/c", "property": "electric field gradients and quadrupole couplings", "method": {"name": "r²SCAN", "program": "dft", "known_error": "In our tests on 74 crystals, 83 quadrupole couplings of various elements lay typically 10% from the measured ones, and within 25% four times in five, though small ones can be far off."}, "notes": ["The gradients are for atoms at rest. Vzz is the tensor's principal value of largest size. A coupling is the size of eQVzz/h, for the isotope's tabulated quadrupole moment Q (Stone, IAEA, INDC(NDS)-0833, 2021, and for Bi arXiv:2503.19488). A site's number counts its element's sites in the structure's order. The gradients are calculated with harder PAW data than usual, which can change the gradients at elements other than Bi by about a tenth.", "Spin–orbit coupling is left out, which can move the gradients at and beside Bi. In our tests it moved some heavy elements' by next to nothing, and Bi's in Bi₂Se₃ by over half.", "The remaining notes are on the crystal's structure and ground state.", "With spin–orbit coupling a gap in r²SCAN is usually too narrow, so it needn't be nearer the real one than the gap without."], "caution": "Some of these results are doubtful; see the notes after them.", "structure": {"cell": {"a": 12.347, "b": 7.745, "c": 11.315, "beta": 103.21}, "sites": [["Ba", "4e", 0.0544, 0.2491, 0.39], ["Ba", "4e", 0.2692, 0.729, 0.9432], ["Bi", "4e", 0.4975, 0.5014, 0.7311], ["V", "4e", 0.1818, 0.0197, 0.1749], ["V", "4e", 0.1863, 0.0195, 0.6699], ["V", "4e", 0.4018, 0.2454, 0.4759], ["O", "4e", 0.1058, 0.556, 0.7683], ["O", "4e", 0.1117, 0.5607, 0.0396], ["O", "4e", 0.1242, 0.555, 0.5366], ["O", "4e", 0.1312, 0.5577, 0.2802], ["O", "4e", 0.1671, 0.2498, 0.6679], ["O", "4e", 0.2824, 0.1375, 0.4465], ["O", "4e", 0.3134, 0.5596, 0.723], ["O", "4e", 0.3193, 0.5535, 0.187], ["O", "4e", 0.378, 0.0422, 0.9743], ["O", "4e", 0.481, 0.2037, 0.3667], ["O", "4e", 0.4861, 0.1957, 0.6205]], "relaxed_in": "r²SCAN", "starting_structure": "a calculated one from the Materials Project"}, "values": {"sites": {"Ba1": {"Vzz_1e21_V_per_m2": -6.44, "asymmetry": 0.97, "isotope": "137Ba", "quadrupole_coupling_size_MHz": 36.8, "highest_NQR_line_MHz": 21.1}, "Ba2": {"Vzz_1e21_V_per_m2": -8.22, "asymmetry": 0.49, "isotope": "137Ba", "quadrupole_coupling_size_MHz": 46.9, "highest_NQR_line_MHz": 24.4}, "Bi": {"Vzz_1e21_V_per_m2": -15.1, "asymmetry": 0.58, "Vzz_axis": "at 39° to its shortest bond (to O)", "isotope": "209Bi", "quadrupole_coupling_size_MHz": 154, "highest_NQR_line_MHz": 24.9}, "V1": {"Vzz_1e21_V_per_m2": 2.25, "asymmetry": 0.78, "isotope": "51V", "quadrupole_coupling_size_MHz": 2.83, "highest_NQR_line_MHz": 0.567}, "V2": {"Vzz_1e21_V_per_m2": 2.22, "asymmetry": 0.7, "isotope": "51V", "quadrupole_coupling_size_MHz": 2.79, "highest_NQR_line_MHz": 0.567}, "V3": {"Vzz_1e21_V_per_m2": -2.79, "asymmetry": 0.41, "isotope": "51V", "quadrupole_coupling_size_MHz": 3.51, "highest_NQR_line_MHz": 0.738}, "O1": {"Vzz_1e21_V_per_m2": -2.06, "asymmetry": 0.62, "isotope": "17O", "quadrupole_coupling_size_MHz": 1.28, "highest_NQR_line_MHz": 0.359}, "O2": {"Vzz_1e21_V_per_m2": -2.17, "asymmetry": 0.61, "isotope": "17O", "quadrupole_coupling_size_MHz": 1.34, "highest_NQR_line_MHz": 0.378}, "O3": {"Vzz_1e21_V_per_m2": 1.6, "asymmetry": 0.92, "isotope": "17O", "quadrupole_coupling_size_MHz": 0.988, "highest_NQR_line_MHz": 0.265}, "O4": {"Vzz_1e21_V_per_m2": 1.68, "asymmetry": 0.92, "isotope": "17O", "quadrupole_coupling_size_MHz": 1.04, "highest_NQR_line_MHz": 0.278}, "O5": {"Vzz_1e21_V_per_m2": 3.86, "asymmetry": 0.14, "isotope": "17O", "quadrupole_coupling_size_MHz": 2.39, "highest_NQR_line_MHz": 0.713}, "O6": {"Vzz_1e21_V_per_m2": -1.51, "asymmetry": 0.27, "isotope": "17O", "quadrupole_coupling_size_MHz": 0.935, "highest_NQR_line_MHz": 0.277}, "O7": {"Vzz_1e21_V_per_m2": 4.14, "asymmetry": 0.51, "isotope": "17O", "quadrupole_coupling_size_MHz": 2.57, "highest_NQR_line_MHz": 0.735}, "O8": {"Vzz_1e21_V_per_m2": 4.25, "asymmetry": 0.5, "isotope": "17O", "quadrupole_coupling_size_MHz": 2.63, "highest_NQR_line_MHz": 0.755}, "O9": {"Vzz_1e21_V_per_m2": -2.92, "asymmetry": 0.37, "isotope": "17O", "quadrupole_coupling_size_MHz": 1.81, "highest_NQR_line_MHz": 0.528}, "O10": {"Vzz_1e21_V_per_m2": 3.83, "asymmetry": 0.51, "isotope": "17O", "quadrupole_coupling_size_MHz": 2.37, "highest_NQR_line_MHz": 0.679}, "O11": {"Vzz_1e21_V_per_m2": 4.25, "asymmetry": 0.28, "isotope": "17O", "quadrupole_coupling_size_MHz": 2.63, "highest_NQR_line_MHz": 0.778}}}, "ground_state": {"method": "r²SCAN", "program": "dft", "energy_above_hull_meV_per_atom": 0, "magnetic_order": "none"}, "notes_on_the_results": {"notes": ["By Löwdin's projections, Bi's p orbital along the axis of Vzz holds 0.53 electrons, and the two across it 0.49 each on average. These counts move charge from anions to cations, so they compare only between sites with like neighbours, and to about 0.03 electron. In our tests an imbalance of under 0.2 electron followed the gradient poorly.", "Where the asymmetry is near 1, Vzz's sign and axis say little.", "The remaining notes are on the crystal's structure and ground state.", "Another structure of this formula, a measured one (COD 2002620) in space group P2_1/c too but with its atoms arranged differently, lies 14 meV per atom above the crystal.", "The ground state's band edges weren't searched for again with spin–orbit coupling, so its gap with that may be too wide.", "Without spin–orbit coupling, a wide gap in r²SCAN of an oxide of Bi is typically within about 10% of the measured edge of absorption."]}, "run_times": {"this_property": ["r²SCAN single point with electric field gradients (68 atoms, 36 k-points, 800 eV cutoff): 3.6 min on 16 vCPUs (AMD EPYC).", "r²SCAN single point (68 atoms, 36 k-points): 88 s on 16 vCPUs (AMD EPYC).", "Together these used 81 vCPU-minutes."]}}